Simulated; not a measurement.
{"formula": "BaAg2SnTeS3", "space_group": "P1", "property": "surface energy and band edges", "of": {"face": "(1 -1 0)", "terminations": ["Ag, with S at 0.42 Å beneath it as cut", "Ag, with S at 0.24 Å beneath it as cut"]}, "method": {"name": "r²SCAN+rVV10 on a slab", "program": "dft"}, "notes": ["The cut breaks 4.6 Ag–S (2.56 to 2.90 Å), 4.6 Ag–Te (2.67 to 3.07 Å) and 4.6 Ba–S (3.29 to 3.30 Å) bonds per nm², besides 2.3 Ag–Ag (2.98 Å) contacts, for the two new faces together.", "The slab's two sides differ, so its energy and stress are their means, and any pair of numbers is in the order of the terminations.", "The slab is bare and stoichiometric. A learned potential (PET-OMat) chose its cut.", "The values leave out spin–orbit coupling.", "The remaining notes are on the crystal's structure and ground state.", "r²SCAN+rVV10 puts Cu's and Ag's filled d levels too high, so such a compound's gap is typically 0.6 to 1.1 eV too narrow, and can close."], "caution": "Some of these results are doubtful; see the notes after them.", "structure": {"cell": {"a": 6.389, "b": 6.461, "c": 6.669, "alpha": 112.55, "beta": 114.4, "gamma": 99.25}, "sites": [["Ag", "1a", 0, 0, 0], ["Ag", "1a", 0.3959, 0.3337, 0.018], ["Ba", "1a", 0.2113, 0.6538, 0.5408], ["Sn", "1a", 0.661, 0.1116, 0.4729], ["Te", "1a", 0.0372, 0.5102, 0.9189], ["S", "1a", 0.2908, 0.143, 0.4709], ["S", "1a", 0.6545, 0.1035, 0.1055], ["S", "1a", 0.7195, 0.7677, 0.5132]], "relaxed_in": "r²SCAN+rVV10", "starting_structure": "a calculated one from the Open Quantum Materials Database", "slab": {"atoms": 40, "thickness_A": 24.5, "surface_cell": {"a": 6.67, "b": 6.75, "gamma": 103.3}}}, "values": {"mean_surface_energy_J_per_m2": null, "ionisation_energy_eV": null, "electron_affinity_eV": null}, "ground_state": {"method": "r²SCAN+rVV10", "program": "dft", "energy_above_hull_meV_per_atom": 56, "magnetic_order": "none"}, "notes_on_the_results": {"notes": ["As cut, the slab has an electric field inside, from a polar cut or from charge that passes between its sides, and it wasn't relaxed. Another termination of this face needn't have one. Such a field tilts a slab's levels, and makes its energy depend on its thickness. So its figures are unreliable, and none is given as a value."], "on_the_method": {"known_error": "None applies, since it gives no value."}}, "run_times": {"this_property": ["The learned potential PET-OMat, first guess at the structure, which DFT may not use (8 atoms): 10 s on 4 vCPUs (Intel Xeon).", "The learned potential PET-OMat, screening and relaxations of candidate slabs, 6 runs (at most 128 atoms): from 60 s (1 face) to 3.1 min (13 faces) on 16 vCPUs, summing to 9.3 min.", "r²SCAN+rVV10 single point, 19 runs: from 9 s (8 atoms, 160 k-points) to 5.6 min (80 atoms, 45 k-points, cell with vacuum) on 16 vCPUs, summing to 23 min.", "r²SCAN+rVV10 relaxation in a fixed cell (32 atoms, 12 k-points, cell with vacuum, 7 steps): 46 s on 16 vCPUs (AMD EPYC).", "r²SCAN+rVV10 single point with band energies, 2 runs (8 atoms, bands at 1 k-point): 9 s (80 k-points) and 11 s (100 k-points) on 4 vCPUs (AMD EPYC).", "HSE06 single point with band energies (8 atoms, 80 k-points, bands at 2 k-points): 38 s on 16 vCPUs (AMD EPYC).", "Together these used 9.0 vCPU-hours.", "These runs were for 7 cuts of its faces together."]}}